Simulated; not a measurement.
{"formula": "Tl2Pd2US4", "space_group": "C2/m", "property": "magnetic ground state among collinear orders", "method": {"name": "r²SCAN", "program": "dft", "known_error": "On compounds of Ce, Yb and the actinides in our tests, it told rightly whether a magnet has a net moment or is an antiferromagnet in 29 of 41, and gave moments to 30 of 43 that have no magnetic order. Its competing phases and elements may have used any of our builds. Put on one zero, their energies agreed within 0.13 meV per atom in nine of ten, but about one magnetic run in fifty ended in another state."}, "notes": ["The moments are spins alone, and a site's is that within a sphere whose radius is about 0.4 of its atom's shortest bond.", "A label such as S1 counts that element's sites, in the structure's order.", "The values with spin–orbit coupling rest on a further run, with no atom moved and the spins started along c. All the others leave it out. A small change in an actinide's spin doesn't show that the coupling matters little.", "A partly filled 5f shell has several states in r²SCAN, and a calculation can end in one that is up to 0.1 eV per atom above the lowest, with another gap and another ranking of the magnetic orders. In our tests, r²SCAN's volumes for metals with moments on uranium ran from 4% too small to 7% too large.", "The moments on uranium are the spins alone, without the orbital moment, which opposes the spin and is usually as large or larger. The real moments on uranium, and their order, may be quite different, and in many such metals they vanish.", "The fillings of the 5f orbitals in these states weren't compared, so some of the difference between them may not be a coupling of the spins.", "DFT can miss strong correlation in the 5f bands of uranium, so the real states at the Fermi level may be quite different.", "r²SCAN can give a metal moments that are too large, or that the real one lacks, and can choose the wrong order."], "caution": "Some of these results are doubtful; see the notes after them.", "structure": {"cell": {"a": 14.398, "b": 4.021, "c": 7.738, "beta": 110.17}, "sites": [["Tl", "4i", 0.1367, 0, 0.5843], ["Pd", "4i", 0.3057, 0, -0.0358], ["U", "2a", 0, 0, 0], ["S", "4i", 0.1916, 0, 0.1945], ["S", "4i", 0.4781, 0, 0.2132]], "relaxed_in": "r²SCAN", "starting_structure": "a calculated one from the Alexandria database"}, "values": {"magnetic_order": "antiferromagnetic", "kind_of_order_is_decided_in_this_method": true, "net_moment_μB_per_formula_unit": 0.0, "site_moments_μB": {"U": [1.37, -1.37], "S1": [0.04, -0.04]}, "with_spin_orbit": {"sizes_of_spin_moments_μB": {"U": 1.21}}, "without_it_on_the_same_k_points": {"sizes_of_spin_moments_μB": {"U": 1.36}}, "list_of_orders": [{"order": "the ground state's order (spins opposed in all of the U–U pairs at 3.97 Å, half at 7.45 Å and all at 7.80 Å)", "energy_meV_per_magnetic_atom": -101}, {"order": "spins opposed in all of the U–U pairs at 3.97 Å, half at 7.45 Å and none at 7.80 Å", "energy_meV_per_magnetic_atom": -100}, {"order": "spins opposed in none of the U–U pairs at 3.97 Å, none at 7.45 Å and all at 7.80 Å", "energy_meV_per_magnetic_atom": -1.5}, {"order": "parallel spins", "energy_meV_per_magnetic_atom": 0}]}, "ground_state": {"method": "r²SCAN", "program": "dft", "energy_above_hull_meV_per_atom": 55}, "notes_on_the_results": {"notes": ["By their coarse meshes of k-points, the list's energies can be several meV off.", "Spins are opposed in all of the U–U pairs at 4.02 Å. The spins form alternating (1 1 −1) layers, 3.6 Å apart.", "This is the lowest state found from seven collinear starts. The list's distances and energies, per U, are from rougher runs with fewer k-points, on the structure relaxed from parallel spins. With the two compared states relaxed and with the full k-points, this state lies 118 meV per U below parallel spins. The list leaves out further states, from +6.8 up.", "The ground state's bands, in r²SCAN, touch or overlap only slightly, and that functional can close a real gap."]}}